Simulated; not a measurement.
{"formula": "RuAl6Ge2", "space_group": "P-62m", "property": "relaxed structure and formation energy", "method": {"name": "r²SCAN", "program": "dft", "known_error": "On alloys and other crystals with few anions or none in our tests, it missed measured formation enthalpies by 0.05 eV per atom and volumes by 1.5% on average. Its competing phases and elements may have used any of our builds. Put on one zero, their energies agreed within 0.13 meV per atom in nine of ten, but about one magnetic run in fifty ended in another state."}, "notes": ["A learned potential took the relaxation's first steps, and DFT finished it. No distortion of lower symmetry was looked for, except any that an order of spins or orbitals brings, so the crystal may be unstable against one.", "The hull is built from a list of measured and predicted phases of these elements, in the same method. Most of those were relaxed by a learned potential and then loosely by DFT, which in a few left the potential's cell as it was.", "In our tests the cohesive energies of 22 transition metals missed by 0.4 eV per atom on average, and a compound carries its elements' errors in proportion.", "The states at the Fermi level are averaged over about 0.1 eV.", "A label such as Al1 counts that element's sites, in the structure's order.", "The formation energy is relative to hcp Ru, fcc Al and diamond Ge.", "Our list of phases has no other structure of this formula, so none was compared."], "structure": {"cell": {"a": 6.793, "c": 3.692}, "sites": [["Ru", "1a", 0, 0, 0], ["Al", "3f", 0.3743, 0, 0], ["Al", "3g", 0.7471, 0, 0.5], ["Ge", "2d", "1/3", "2/3", 0.5]], "relaxed_in": "r²SCAN", "before_relaxation": {"source": "a calculated one from the Alexandria database", "space_group": "P-62m", "cell": {"a": 6.861, "c": 3.702}, "sites": [["Ru", "1a", 0, 0, 0], ["Al", "3f", 0.3746, 0, 0], ["Al", "3g", 0.7468, 0, 0.5], ["Ge", "2d", "1/3", "2/3", 0.5]]}}, "values": {"formation_energy_eV_per_atom": -0.178, "energy_above_hull_meV_per_atom": 91, "cohesive_energy_eV_per_atom": 4.13, "band_gap_eV": 0.0, "states_at_fermi_level_per_eV_per_atom": 0.25, "unenhanced_sommerfeld_coefficient_mJ_per_K2_per_mol_of_atoms": 0.59, "density_g_per_cm3": 4.59, "volume_Å3_per_atom": 16.4, "magnetic_order": "none", "dimensions_of_bonding": 3, "is_polar": false, "nearest_neighbours_Å": {"Ru–Al": 2.52, "Al–Ge": 2.58}, "neighbours": {"Ru": "9 Al (6 at 2.52 and 3 at 2.54 Å) [tricapped trigonal prism]", "Al1": "1 Ru at 2.54 Å, 4 Ge at 2.83 Å and 6 Al (4 at 2.91 and 2 at 3.13 Å)", "Al2": "2 Ru at 2.52 Å, 2 Ge at 2.58 Å and 8 Al (4 at 2.91, 2 at 2.98 and 2 at 3.13 Å)", "Ge": "9 Al (3 at 2.58 and 6 at 2.83 Å)"}, "shortest_distances_of_other_pairs_Å": {"Ru–Ru": 3.69, "Ge–Ge": 3.69}, "lowest_mixture_of_other_formulas": [{"formula": "RuAl6", "space_group": "Cmcm", "share_of_atoms": 0.778, "formation_energy_eV_per_atom": -0.346, "structure_is_from": "the Materials Project"}, {"formula": "Ge", "share_of_atoms": 0.222}], "energy_above_that_mixture_meV_per_atom": 91}, "notes_on_the_results": {"notes": ["No lower state came from starting with parallel or opposed spins."]}, "run_times": {"relaxation_and_ground_state": ["The learned potential PET-MAD, first guess at the structure, which DFT may not use (9 atoms): 10 s on 4 vCPUs (AMD EPYC).", "r²SCAN single point, 7 runs: from 9 s (9 atoms, 360 k-points, light settings) to 21 s (18 atoms, 135 k-points, spin-polarised, light settings) on 4 vCPUs (Intel Xeon), summing to 1.7 min.", "r²SCAN single point, 2 runs (18 atoms, 180 k-points, spin-polarised, light settings): 7 to 13 s each on 16 vCPUs (AMD EPYC).", "r²SCAN relaxation (9 atoms, 360 k-points, 5 steps): 16 s on 4 vCPUs (Intel Xeon).", "r²SCAN single point with band energies (9 atoms, 396 k-points, bands at 148 k-points): 8 s on 16 vCPUs (Intel Xeon).", "Together these used 16 vCPU-minutes."]}}